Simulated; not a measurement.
{"formula": "Ho2ReO5", "space_group": "I4/m", "property": "band gap", "method": {"name": "HSE06, without phonons or spin–orbit coupling, but for the values that name the coupling", "program": "our DFT code", "known_error": "In our tests on six semiconductors with 4f electrons in the core, HSE06's gap was narrower than the measured one, mostly an edge of absorption, by 0.35 eV on average and by up to 0.6."}, "notes": ["HSE06's band edges were sought on its k-mesh, at points where the ground state's bands lie at or near their edges, and where its own levels pointed to a narrower gap. So a place that symmetry doesn't fix is usually taken from those bands, and is only rough.", "Real 4f levels can lie within the gap, and absorb light below it.", "Coordinates of k are in the reciprocal axes of the conventional cell.", "The remaining notes are on the crystal's structure and ground state.", "Ho is calculated as trivalent, with its 4f electrons held in the core, so their moment and levels are left out. Its PAW file is pslibrary's, regenerated with an added f projector that was set by agreement with VASP.", "The ground state's values with spin–orbit coupling are our DFT code's without it, plus the changes that VASP finds in r²SCAN, since our DFT code can't add it with our PAW files that hold 4f electrons in the core."], "caution": "The crystal's structure or ground state is in some doubt; see the notes after the results.", "values": {"band_gap_eV": 1.96, "gap_type": "indirect, but nearly direct", "valence_top_at": "near k = (0.49, 0.49, 0.44)", "conduction_bottom_at": "zone-boundary point k = (0.5, 0.5, 0.5)", "least_direct_gap_eV": 1.98, "least_direct_gap_at": "zone-boundary point k = (0.5, 0.5, 0.5)", "band_gap_with_spin_orbit_eV": 1.81, "least_direct_gap_with_spin_orbit_eV": 1.86}, "structure": {"cell": {"a": 8.524, "c": 5.658}, "sites": [["Ho", "8h", 0.1021, 0.3223, 0], ["Re", "4e", 0, 0, 0.3049], ["O", "4d", 0, 0.5, 0.25], ["O", "16i", 0.0991, 0.8036, 0.2393]], "relaxed_in": "r²SCAN", "starting_structure": "a calculated one from the Open Quantum Materials Database"}, "ground_state": {"method": "r²SCAN", "program": "our DFT code", "energy_above_hull_meV_per_atom": 19, "band_gap_eV": 1.31, "band_gap_with_spin_orbit_eV": 1.16, "magnetic_order_without_4f_moments": "none"}, "notes_on_the_results": {"notes": ["At their nearest, the two edges' k-points lie 0.07 Å⁻¹ apart.", "The gap with spin–orbit coupling is HSE06's, less the 0.15 eV that the coupling takes from the gap in VASP's r²SCAN on this structure. That is only an estimate, and may be too wide, since VASP's band edges weren't searched for. The least direct gap with it is estimated in the same way. The coupling can't be added in our DFT code, since our PAW files with 4f electrons in the core are only scalar-relativistic.", "The remaining notes are on the crystal's structure and ground state.", "Another structure of this formula, one built by analogy in space group P4/n, lies 10 meV per atom below the crystal.", "The ground state's band edges weren't searched for again with spin–orbit coupling, so its gap with that may be too wide."]}, "run_times": {"this_property": ["Our DFT code, HSE06 single point with band energies (16 atoms, 5×5×5 k-mesh, bands at 7 k-points): 8.5 min on 16 vCPUs (Intel Xeon)."]}}